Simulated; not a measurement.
{"material": "amorphous Sb₁₈As₈Te₄₇Se₂₇", "nominal_atomic_percent": {"As": 8.0, "Sb": 18.0, "Se": 27.0, "Te": 47.0}, "how_its_cells_were_made": "A learned potential (a NEP) cooled 6 melts of about 100 atoms (starting temperature 1200 K) at 0.7 K/ps, under 0.3 GPa, and another, PET-MAD, annealed them. VASP, in r²SCAN+rVV10 without spin, then relaxed each glass's atoms and volume at 0 K. The melts were cooled under a load, which was chosen to bring six trial glasses near their measured densities. So fast a quench leaves more disorder than a real glass has, and the composition may really crystallise or unmix.", "cell": "Number 4 of 6. One cell's values scatter about the glass's.", "atoms_in_the_cell": {"As": 8, "Sb": 18, "Se": 27, "Te": 47}, "structure": {"method": "A learned potential's quench, last relaxed in r²SCAN+rVV10 by our DFT code.", "cubic_cell_side_angstrom": 14.986, "positions_angstrom": {"As": [[11.2, 7.52, 2.51], [11.1, 0.03, 12.82], [10.9, 0.4, 6.37], [6.19, 11.7, 10.0], [7.87, 8.84, 8.31], [11.24, 4.01, 7.98], [5.59, 11.84, 1.52], [11.48, 11.02, 13.49]], "Sb": [[2.86, 3.31, 14.71], [9.63, 2.58, 10.97], [3.88, 3.1, 8.54], [3.44, 13.54, 14.07], [2.77, 9.99, 7.95], [13.98, 4.94, 1.45], [2.51, 7.35, 13.74], [6.09, 3.72, 12.89], [9.43, 14.04, 1.57], [3.05, 11.19, 4.26], [10.88, 7.8, 6.36], [14.56, 9.05, 3.03], [7.26, 14.21, 4.93], [6.95, 4.67, 9.18], [1.81, 5.99, 10.01], [14.38, 8.28, 7.58], [8.12, 9.42, 12.36], [11.56, 12.19, 4.34]], "Se": [[9.98, 13.1, 13.62], [5.77, 14.06, 9.62], [4.07, 2.09, 12.73], [9.28, 1.41, 13.45], [4.43, 5.48, 14.54], [1.79, 3.38, 10.03], [12.8, 14.19, 5.51], [9.21, 2.77, 8.07], [0.77, 9.15, 9.61], [2.78, 11.15, 0.13], [9.31, 0.43, 3.87], [6.91, 11.77, 12.28], [4.37, 13.14, 3.12], [8.4, 6.98, 6.9], [9.53, 9.97, 14.49], [8.97, 6.07, 10.12], [5.89, 13.71, 0.01], [14.65, 5.81, 8.43], [12.52, 9.13, 1.34], [11.81, 13.04, 1.86], [13.9, 11.1, 4.62], [9.98, 14.92, 10.41], [6.99, 2.38, 10.62], [5.25, 5.38, 11.09], [0.87, 5.8, 12.5], [10.72, 9.92, 7.71], [10.24, 9.01, 4.18]], "Te": [[6.45, 1.74, 6.09], [1.27, 4.04, 2.86], [3.37, 14.43, 10.51], [5.38, 7.79, 8.34], [14.86, 13.5, 13.48], [12.77, 2.76, 9.77], [0.01, 2.11, 6.59], [12.66, 8.25, 12.96], [10.72, 11.15, 10.99], [0.08, 9.59, 13.53], [2.26, 0.32, 0.99], [0.66, 13.93, 9.35], [12.03, 2.83, 5.79], [12.33, 2.42, 2.51], [7.97, 7.16, 0.95], [12.89, 5.32, 10.95], [10.31, 4.09, 1.48], [8.1, 11.77, 2.58], [1.7, 12.42, 6.99], [11.94, 14.67, 8.76], [11.9, 8.71, 10.28], [5.94, 7.8, 4.7], [7.5, 10.54, 6.19], [0.98, 11.53, 2.0], [4.52, 1.85, 1.53], [8.89, 6.01, 12.69], [4.0, 1.66, 4.78], [0.47, 1.57, 3.91], [6.25, 8.73, 14.48], [0.12, 11.5, 11.44], [0.5, 0.59, 11.76], [2.63, 0.93, 7.16], [1.52, 8.3, 5.69], [6.47, 4.88, 1.83], [1.28, 6.94, 1.25], [4.8, 5.27, 4.85], [11.46, 4.51, 13.22], [8.55, 4.42, 3.61], [4.81, 8.48, 11.0], [14.15, 3.06, 13.89], [4.96, 11.74, 6.63], [2.89, 5.16, 6.89], [4.33, 9.03, 2.82], [3.71, 11.1, 10.69], [13.09, 0.88, 0.27], [13.1, 6.35, 3.98], [8.78, 12.95, 7.02]]}}, "density": {"method": "The volume that VASP's r²SCAN+rVV10 gave after the learned potential's quench.", "known_error": "It was about 4% under the measured density in 32 chalcogenide glasses and films.", "g_per_cm3": 5.39}, "thermal_conductivity": {"method": "Calculated by the harmonic theory of Allen and Feldman, in r²SCAN+rVV10 without spin, by our plane-wave PAW DFT code. That relaxed the cell's atoms again at its volume, to 0.003 eV/Å, and found its force constants by perturbation theory, at 300 eV and Γ. They were interpolated to 4×4×4 wavevectors, with the long-ranged forces of the Born charges. A mode's diffusivity sums its couplings to the others by the heat flux, and we gave that sum's delta function a Gaussian's standard deviation of 0.28 meV, which is four spacings of the lower half of the modes. The modes have Bose–Einstein statistics, and the structure is frozen at every temperature. Anharmonicity, the long free paths of sound waves, any electrons' heat and a film's interfaces are left out.", "known_error": "It usually reads low, and it failed its check on changes. For about 35 chalcogenide glasses and films at room temperature, it gave a median of about 0.75 of the measured value, and 0.6 to 1.15 for eight in ten. Most bulk selenides read about 0.7, as did Ge₂Sb₂Te₅, the best-measured film, while one laboratory's films and two Te-rich glasses mostly read high. It followed the changes among bulk Ge–Ga–Se glasses, but among like tellurides it did worse than assuming none. Other temperatures are unchecked, and many such glasses soften or crystallise below 600 K.", "at_300_k_w_per_m_k": 0.147, "along_x_y_and_z_at_300_k_w_per_m_k": [0.139, 0.147, 0.155], "by_temperature_w_per_m_k": {"100 K": 0.137, "150 K": 0.143, "200 K": 0.145, "250 K": 0.146, "300 K": 0.147, "400 K": 0.147, "500 K": 0.148, "600 K": 0.148}}, "dielectric_response": {"method": "Perturbation theory in r²SCAN+rVV10 by our DFT code, on one shifted k-point, with the ions' part from the harmonic modes at Γ. One soft mode can dominate that part in a cell.", "known_error": "These weren't checked against measurements, and defect levels in a quenched cell's gap can inflate them. In 99 chalcogenide cells the electronic constant was a median 6% above that of a method in VASP, and the static one 9%. In this cell, the program warned that the k-points may be too few for this response.", "electronic_dielectric_constant": 15.8, "static_dielectric_constant": 35.1, "mean_born_charges_e": {"As": 2.33, "Sb": 3.51, "Se": -2.19, "Te": -0.49}}, "run_times": ["r²SCAN+rVV10 relaxation, perturbation theory with a field and Allen–Feldman sums in our DFT code (100 atoms): 3,190 s on 16 vCPUs (AMD EPYC)."]}